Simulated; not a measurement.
{"formula": "AcCo2PaO6", "space_group": "R-3", "property": "refractive index and optical absorption", "method": {"name": "r²SCAN+U by independent particles, moved to HSE06's gap, without excitons, local fields, phonons or spin–orbit coupling", "program": "dft", "known_error": "We have no test on magnets, and in our tests on 54 other crystals with direct gaps over 1.2 eV, it missed the refractive index measured below the gap by 3% on average."}, "notes": ["In a magnet one shift for all transitions is crude, and those within an ion's own shell, which colour many such crystals, are missing. If p, d or f levels of Pa form a band edge, spin–orbit coupling mixes them, which can brighten a weak or forbidden transition, though not one that parity forbids. r²SCAN+U misplaces the f levels of Pa, so the transitions from or to them are unreliable.", "Spin–orbit coupling, which is left out, narrows the band gap by an estimated 0.12 eV, and may move the onsets by as much.", "The onsets share the error of HSE06's gap. In our tests on 44 magnetic insulators of 3d metals, HSE06 missed the measured gap, mostly an edge of absorption, by 0.7 eV on average, and was usually too wide.", "The remaining notes are on the crystal's structure and ground state.", "Few compounds of Pa have been made, so a missing competing phase is likelier than usual.", "In our tests on oxides, the gap in r²SCAN with a U missed measured ones by 0.5 eV on average, and was about as often too wide as too narrow.", "With spin–orbit coupling a gap in r²SCAN+U is usually too narrow, so it needn't be nearer the real one than the gap without.", "r²SCAN+U can choose the wrong magnetic order, or give one to a crystal that really has none."], "caution": "The crystal's structure or ground state is in some doubt; see the notes after the results.", "structure": {"cell": {"a": 5.501, "c": 17.72}, "sites": [["Co", "6c", 0, 0, 0.1842], ["Ac", "3a", 0, 0, 0], ["Pa", "3b", 0, 0, 0.5], ["O", "18f", 0.0007, 0.3192, 0.1026]], "relaxed_in": "r²SCAN+U (U = 2.3 eV on Co)", "starting_structure": "a calculated one from the Alexandria database"}, "values": {"refractive_index_at_long_wavelengths": 1.96, "electronic_permittivity": 3.82, "refractive_index_at_589_nm": 2.0, "refractive_index_at_589_nm_by_polarisation": {"across c": 2.02, "along c": 1.96}, "birefringence_at_long_wavelengths": 0.051, "birefringence_at_589_nm": 0.059, "abbe_number": 33, "onset_of_direct_absorption_at_1_per_μm_eV": 4.36, "onset_above_band_gap_eV": 0.47, "onset_of_direct_absorption_at_10_per_μm_eV": 4.97, "direct_absorption_at_589_nm_per_μm": 0, "efficiency_of_an_ideal_solar_cell_0.5_μm_thick_by_direct_absorption_percent": 0.0}, "ground_state": {"method": "r²SCAN+U", "program": "dft", "energy_above_hull_meV_per_atom": 134, "magnetic_order": "ferromagnetic", "kind_of_order_is_decided_in_this_method": false}, "notes_on_the_results": {"notes": ["Every transition is moved up by 1.10 eV, which makes the least direct gap 4.04 eV, as in HSE06. The band gap in HSE06 is 3.89 eV, and without phonons nothing is absorbed between the two.", "The transition across r²SCAN+U's least direct gap, at Γ, is forbidden or nearly so: its Kane energy 2|p|²/m is under 0.01 eV. The first transition at that point whose mean Kane energy is 1 eV or more lies 1.86 eV higher.", "Direct absorption that is under 1 per μm, but can still matter in a thick piece, begins at the least direct gap of 4.04 eV.", "The polarisations' onsets lie close together: their spread, from where one reaches 1 per μm to where all do, is 0.01 eV.", "Up to 11 eV, the mean ε₂, smoothed by 0.1 eV, has 5 peaks, of which the lowest in energy and the most prominent are 1.5 at 5.1 eV, 4.2 at 8.3 eV, 4.0 at 9.4 eV and 4.0 at 10.6 eV.", "The remaining notes are on the crystal's structure and ground state.", "The magnetic order is undecided, since the lowest states are too close to rank with confidence.", "The gap depends on the order: in r²SCAN+U and on the same k-points, another state, with opposed spins and no net moment, has a gap that is 0.13 eV wider."]}, "run_times": {"this_property": ["HSE06 single point (10 atoms, 4×4×4 k-mesh, spin-polarised): 2.5 min on 16 vCPUs (Intel Xeon).", "r²SCAN+U single point with independent-particle optics, 2 runs (10 atoms, 392 k-points, spin-polarised): 44 s (1 k-point for the optics, 51 empty bands) and 8.4 min (67 empty bands, k·p interpolation between the k-points) on 16 vCPUs (Intel Xeon).", "Together these used 3.1 vCPU-hours."]}}